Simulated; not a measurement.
{"formula": "KLi2SbI6", "space_group": "R-3", "property": "refractive index and optical absorption", "method": {"name": "r²SCAN+rVV10 by independent particles, moved to HSE06's gap, without excitons, local fields, phonons or spin–orbit coupling", "program": "dft", "known_error": "In our tests on 54 crystals with direct gaps over 1.2 eV, it missed the refractive index measured below the gap by 3% on average, while Abbe numbers were about a quarter too high, and absorption near the edge was often only half the measured."}, "notes": ["The onsets share the error of HSE06's gap. In our tests on 31 oxides and halides of Zn, Cd, Ga, In, Ge, Sn or Sb, HSE06's gap was nearly always narrower than the measured one, by 0.55 eV on average.", "Coordinates of k are in the reciprocal axes of the conventional cell.", "The remaining notes are on the crystal's structure and ground state.", "The gap of a halide in r²SCAN+rVV10 is typically 25 to 35% too narrow, by our tests.", "With spin–orbit coupling a gap in r²SCAN+rVV10 is usually too narrow, so it needn't be nearer the real one than the gap without."], "caution": "Some of these results are doubtful; see the notes after them.", "values": {"refractive_index_at_long_wavelengths": 2.2, "electronic_permittivity": 4.83, "refractive_index_at_589_nm": 2.38, "refractive_index_at_589_nm_by_polarisation": {"across c": 2.42, "along c": 2.3}, "birefringence_at_long_wavelengths": 0.081, "birefringence_at_589_nm": 0.119, "abbe_number": 7.5, "onset_of_direct_absorption_at_1_per_μm_eV": 3.37, "onset_above_band_gap_eV": 0.07, "onset_of_direct_absorption_at_10_per_μm_eV": 3.37, "direct_absorption_at_589_nm_per_μm": 0, "efficiency_of_an_ideal_solar_cell_0.5_μm_thick_by_direct_absorption_percent": 1.9}, "structure": {"cell": {"a": 7.444, "c": 24.373}, "sites": [["K", "3a", 0, 0, 0], ["Li", "6c", 0, 0, 0.1676], ["Sb", "3b", 0, 0, 0.5], ["I", "18f", -0.003, 0.3241, 0.7632]], "relaxed_in": "r²SCAN+rVV10", "starting_structure": "a calculated one from the Alexandria database"}, "ground_state": {"method": "r²SCAN+rVV10", "program": "dft", "energy_above_hull_meV_per_atom": 26, "magnetic_order": "none"}, "notes_on_the_results": {"notes": ["Every transition is moved up by 0.42 eV, which makes the least direct gap 3.37 eV, as in HSE06. The band gap in HSE06 is 3.30 eV, and without phonons nothing is absorbed between the two.", "The transition across r²SCAN+rVV10's least direct gap, at a point near k = (0.29, −0.11, 0.22), is allowed: its Kane energy 2|p|²/m is 1.37 eV, as a mean over polarisations (1.8 across c and 0.57 along c). Another strong transition lies only 0.08 eV higher, and isn't counted.", "Up to 10 eV, the mean ε₂, smoothed by 0.1 eV, has peaks of 11 at 3.6 eV, 9.1 at 4.6 eV and 7.2 at 7.6 eV.", "Spin–orbit coupling, which is left out, narrows the least direct gap by 0.33 eV, and may move the onsets by as much. A solar cell's efficiency could be far from this one."]}, "run_times": {"this_property": ["HSE06 single point with band energies (10 atoms, 25 k-points, bands at 5 k-points): 52 s on 16 vCPUs (Intel Xeon).", "r²SCAN+rVV10 single point with independent-particle optics (10 atoms, 4×4×4 k-mesh, 132 bands, k·p interpolation between the k-points): 1.9 min on 4 vCPUs (Intel Xeon).", "r²SCAN+rVV10 single point with independent-particle optics (10 atoms, 4×4×4 k-mesh, 1 k-point for the optics, 26 empty bands): 1.7 min on 4 vCPUs (Intel Xeon).", "Together these used 28 vCPU-minutes."]}}